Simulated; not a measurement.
{"formula": "CoNi4Cu", "space_group": "P4/mmm", "property": "electric field gradients and quadrupole couplings", "method": {"name": "r²SCAN", "program": "our DFT code", "known_error": "In our tests on 74 crystals, none a known magnet or with a U, 83 quadrupole couplings lay typically 10% from the measured ones, but small ones can be far off, and in four salts with nearly degenerate d orbitals Fe's Mössbauer splittings were mostly 1.6 to 3 times too large."}, "notes": ["The gradients are for atoms at rest. Vzz is the tensor's principal value of largest size. A coupling is the size of eQVzz/h, for the isotope's tabulated quadrupole moment Q (Stone, IAEA, INDC(NDS)-0833, 2021). A site's number counts its element's sites in the structure's order.", "The gradients are those of the magnetic state, whose order, uneven filling of the orbitals or slight distortion can give a site a gradient or an asymmetry that the structure's symmetry forbids. Where it makes a site's atoms differ, the largest is given. An NQR line leaves out the hyperfine field of that order, which would split it.", "The remaining notes are on the crystal's structure and ground state.", "r²SCAN puts the magnetic metals Cr, Fe and Co too low in energy beside many of their compounds, so one that has been made can seem unstable, most of all where that element is among its competing phases.", "r²SCAN can give a metal moments that are too large, or that the real one lacks, and can choose the wrong order."], "caution": "Some of these results are doubtful; see the notes after them.", "values": {"sites": {"Co": {"Vzz_1e21_V_per_m2": -0.59, "asymmetry": 0.0, "isotope": "59Co", "quadrupole_coupling_size_MHz": 5.97, "highest_NQR_line_MHz": 1.28}, "Ni1": {"Vzz_1e21_V_per_m2": 0.07, "asymmetry": 0.0, "isotope": "61Ni", "quadrupole_coupling_size_MHz": 0.264, "highest_NQR_line_MHz": 0.132}, "Ni2": {"Vzz_1e21_V_per_m2": -0.99, "asymmetry": 0.0, "isotope": "61Ni", "quadrupole_coupling_size_MHz": 3.86, "highest_NQR_line_MHz": 1.93}, "Cu": {"Vzz_1e21_V_per_m2": -0.16, "asymmetry": 0.0, "Vzz_axis": "along c", "isotope": "63Cu", "quadrupole_coupling_size_MHz": 0.857, "highest_NQR_line_MHz": 0.429}}}, "structure": {"cell": {"a": 2.461, "c": 10.556}, "sites": [["Co", "1a", 0, 0, 0], ["Ni", "2g", 0, 0, 0.3297], ["Ni", "2h", 0.5, 0.5, 0.1659], ["Cu", "1d", 0.5, 0.5, 0.5]], "relaxed_in": "r²SCAN", "starting_structure": "a calculated one from the Alexandria database"}, "ground_state": {"method": "r²SCAN", "program": "our DFT code", "energy_above_hull_meV_per_atom": 37, "magnetic_order": "ferromagnetic", "kind_of_order_is_decided_in_this_method": false}, "notes_on_the_results": {"notes": ["By Löwdin's projections, Cu's d orbitals hold 9.75 electrons, and dxy + dx²−y² − (dxz + dyz)/2 − dz² is +0.02, with z along the axis of Vzz. These counts move charge from anions to cations, so they compare only between sites with like neighbours, and to about 0.03 electron. A positive imbalance makes Vzz more positive, but uneven p orbitals, which aren't counted, often outweigh it.", "The gradient at Ni1 and Ni2 is less sure than the known error says. In our repeats of gradients over 0.3 × 10²¹ V/m² that passed our other checks, our DFT code's and VASP's sizes differed by over a quarter at 17 of 48 sites of Ni and 12 of 44 of Ir, against 4% of all others.", "At Co, Ni1 and Ni2, a coarser mesh of k-points may change the gradient by up to a quarter, or by 0.04 × 10²¹ V/m² where it is small.", "The remaining notes are on the crystal's structure and ground state.", "The magnetic order is undecided, since the lowest states are too close to rank with confidence."]}, "run_times": {"this_property": ["Our DFT code, r²SCAN single point with electric field gradients, 2 runs (6 atoms, spin-polarised): 45 s (2,888 k-points) and 81 s (6,250 k-points) on 16 vCPUs (AMD EPYC).", "Our DFT code, r²SCAN single point (6 atoms, 1,568 k-points, spin-polarised): 74 s on 4 vCPUs (AMD EPYC).", "Together these used 39 vCPU-minutes."]}}